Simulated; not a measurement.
{"formula": "Er3Fe4Ge4", "space_group": "Immm", "property": "magnetic moments under pressure", "method": {"name": "r²SCAN, from cells of slightly less and more volume with the shape and atoms relaxed, at 0 K", "program": "our DFT code", "known_error": "In our tests of r²SCAN on three strongly magnetic metals, the net moment's fall with pressure was within 12% of the measured one in two of them, but three times too small in YFe₂, and in 29 crystals whose d ln m/d ln V was 1 or more, another meta-GGA found no magnetic order in half, and typically differed by a factor of two in the rest; none of those tests used our PAW files with 4f in the core."}, "notes": ["The remaining notes are on the crystal's structure and ground state.", "Er is calculated as trivalent, with its 4f electrons held in the core, so their moment and levels are left out. Its PAW file is pslibrary's, regenerated with an added f projector that was set by agreement with VASP.", "r²SCAN puts the magnetic metals Cr, Fe and Co too low in energy beside many of their compounds, so one that has been made can seem unstable, most of all where that element is among its competing phases.", "r²SCAN can give a metal moments that are too large, or that the real one lacks, and can choose the wrong order."], "caution": "Some of these results are doubtful; see the notes after them.", "values": {"log_moment_slope_with_log_volume": 0.7, "hydrostatic_bulk_modulus_GPa": 106}, "structure": {"cell": {"a": 4.156, "b": 6.781, "c": 13.47}, "sites": [["Er", "2a", 0, 0, 0], ["Er", "4j", 0.5, 0, 0.3723], ["Fe", "8l", 0, 0.322, 0.3276], ["Ge", "4h", 0, 0.1949, 0.5], ["Ge", "4i", 0, 0, 0.2223]], "relaxed_in": "r²SCAN", "starting_structure": "a calculated one from the Materials Project"}, "ground_state": {"method": "r²SCAN", "program": "our DFT code", "energy_above_hull_meV_per_atom": 32, "magnetic_order_without_4f_moments": "antiferromagnetic"}, "notes_on_the_results": {"notes": ["With 2% less and more volume (steps of 0.02 in ln V), and the shape and atoms relaxed, in the same magnetic order, the pressure changes by +2.20 and −2.03 GPa, which is a bulk modulus of 106 GPa. Each 1% of volume changes a by 0.30%, b by 0.37% and c by 0.33%.", "The integral of the spin density's size, which is 1.10 μB per atom, changes by −1.42% when squeezed and by +1.37% when stretched, so d ln m/d ln V is 0.70.", "Its elastic constants didn't settle whether the structure is mechanically stable, and these results are for it with its symmetry kept."]}, "run_times": {"this_property": ["Our DFT code, r²SCAN relaxation in a fixed cell, 7 runs (22 atoms, 240 k-points, spin-polarised): from 90 s (2 steps) to 3.0 min (4 steps) on 16 vCPUs (AMD EPYC), summing to 15 min."]}}